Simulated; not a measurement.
{"material": "C2/m Sr₂Ru₃O₁₀(10-1) on Fm-3m Co₂FeAl(100)", "family": "joints between two conductors", "design": {"substrate": "Co2FeAl", "film": "Sr2Ru3O10", "fit": 1}, "method": "One abrupt interface between two stoichiometric slabs in vacuum, at 0 K, with the film strained to the substrate. Indices are on the axes of each space group's standard setting. Each crystal was relaxed beforehand in r²SCAN+rVV10 in VASP. The learned potential PET-MAD ranked its faces and endings, and with D3 chose the arrangement, and but for magnetic metals and some other magnets set the film's thinning and inner displacements and each slab's far face, which DFT holds as they are. r²SCAN+rVV10 in our DFT code (PAW, 480 eV, dipole correction) relaxed up to 6 Å on each side of the interface, and the same atoms of each slab alone, for up to three pairs of endings. The values are those of the pair with the highest work of separation less the cost of its two cuts, which is the potential's less what the bare slabs gain in DFT.", "check_against_measurements": {"summary": "The works were compared with published values for 30 pairs. The 6 pairs of solid elements, whose values rest on estimated surface energies, were 0.27 J/m² off (root mean square), but the 24 of a metal on a carbide, nitride or boride, mostly measured as liquid drops and then raised by 28% (the median by which the solid metals' calculated surface energies exceed their liquids' measured surface tensions), were 1.3 J/m² too high on average, and their differences hardly beat predicting none (1.15 against 1.26 J/m²). The work functions of 41 faces, nearly all of elements, were 0.31 eV off, and 0.11 eV too low on average. Works between other compounds, and the distance, are unchecked. About a fifth of the library was added after this comparison: most of its magnets, ordered alloys and semimetals, every crystal of over 24 atoms, and those with Pr, Nd or a noble gas.", "properties": {"work of separation": {"bar": "missed, with an error in a change of 1.18 J/m², against a bar of 0.45 and 1.44 for predicting no change", "least_change_taken_as_resolved": "1.45 J/m²"}, "contact potential": {"bar": "missed, with an error in a change of 0.41 eV, against a bar of 0.30 and 0.82 for predicting no change", "least_change_taken_as_resolved": "0.45 eV"}}}, "warnings": ["Nothing tests how far the two crystals would react in time, or whether this interface could be grown. Other faces, endings or oxygen contents can give very different values."], "caution": "Some of these results are doubtful; see the notes after them.", "substrate": {"formula": "Co2FeAl", "space_group": "Fm-3m", "lattice_lengths_A": [5.644, 5.644, 5.644], "face": "(100)", "cells_in_the_ending": 1, "outer_planes_before_relaxing": "FeAl, Co₂ at 1.4 Å, FeAl at 2.8 Å", "on_the_relaxed_bare_face": "each element's outermost atom lies at a depth of 0.0 Å for Al, 0.1 Å for Fe and 1.4 Å for Co", "bare_work_function_eV": 4.01}, "film": {"formula": "Sr2Ru3O10", "space_group": "C2/m", "lattice_lengths_A": [11.014, 5.528, 6.541], "face": "(10-1)", "cells_in_the_ending": 1, "outer_planes_before_relaxing": "O₂, O₃ at 0.7 Å, Sr₂Ru₃ at 1.3 Å, O₃ at 1.8 Å", "on_the_relaxed_bare_face": "each element's outermost atom lies at a depth of 0.0 Å for O, 1.0 Å for Ru and 1.3 Å for Sr", "note": "The lattice lengths are the unstrained crystal's, and the bare levels the strained film's.", "bare_work_function_eV": 5.27}, "fit": "1 cell of Sr₂Ru₃O₁₀(10-1) on 4 of Co₂FeAl(100), with [010] along [001], in 63.7 Å² and 140 atoms; the film is strained by +2.1% and −0.8% in the plane and −0.3% along its normal", "values": {"work_of_separation_J_per_m2": 4.4, "shortest_distance_across_A": 1.76, "contact_potential_eV": 1.26}, "standard_errors": {"work_of_separation_J_per_m2": 0.04, "contact_potential_eV": 0.28}, "definitions": {"work_of_separation_J_per_m2": "The energy to part the interface into two relaxed slabs, with the film still strained.", "shortest_distance_across_A": "The shortest distance between an atom of the substrate and one of the film.", "contact_potential_eV": "The film's work function less the substrate's, on the bare faces that join.", "standard_errors": "Rough allowances for tied endings, a field in a slab, charge in r²SCAN's bands or a semimetal's gap on the k-mesh. They aren't statistical, and leave out the method's own error."}, "search": ["the learned potential PET-MAD, with D3's dispersion, relaxed 32 placings of 4 pairs of endings, and has a work of separation of 5.28 J/m² for this one", "Co₂FeAl ends, before relaxing and in one cell of its face, in FeAl, Co₂ at 1.4 Å, FeAl at 2.8 Å", "Sr₂Ru₃O₁₀ ends, before relaxing and in one cell of its face, in O₂, O₃ at 0.7 Å, Sr₂Ru₃ at 1.3 Å, O₃ at 1.8 Å", "the potential has no spin, and was given Ni in place of Co and Cr in place of Fe", "in the search, ferromagnetic Co₂FeAl kept its bulk's structure throughout"], "other_endings": ["in the same DFT with Sr₂Ru₃O₁₀ ending in O, O at 0.5 Å, O₃ at 1.3 Å, Sr₂Ru₃ at 1.8 Å (the cut goes through a plane of O₂, and leaves it partly filled, with O), which ranks 0.04 J/m² behind: contact potential +1.81 eV and work of separation 4.32 J/m², with a bare work function of 5.83 eV for Sr₂Ru₃O₁₀ and O–Al nearest across (its joined cell's furthest atom, of O, moved 1.82 Å; less sure, for a rearranged joined cell, the start of a reaction or of mixing, a slab that may have changed form and an unsettled relaxation)", "another pair of endings ties with the first, in this ranking or in the potential's alone, so its values could have come first"], "bonding": "shortest distance across 1.76 Å (O–Fe, the film's atom first); contacts within 1.17 times their covalent radii and 0.7 Å of both atoms' shortest: O–Fe 7.8 per nm² at 1.76–1.98 Å, O–Al 6.3 per nm² at 1.79–1.82 Å", "structure": {"cell_A": [[3.991, 3.991, 0.0], [-7.981, 7.981, 0.0], [0.0, 0.0, 40.32]], "symbols": "Co Co Fe Al Co Co Fe Al Co Co Fe Al Co Co Fe Al Co Co Fe Al Co Co Fe Al Co Co Fe Al Co Co Fe Al Co Co Fe Al Co Co Fe Al Co Co Fe Al Co Co Fe Al Co Co Fe Al Co Co Fe Al Co Co Fe Al Co Co Fe Al Co Co Fe Al Co Co Fe Al Co Co Fe Al Co Co Fe Al O O O O O Sr Ru Ru Ru Sr O O O O O O O O O O Sr Ru Ru Ru Sr O O O O O O O O O O Sr Ru Ru Ru Sr O O O O O O O O O O Sr Ru Ru Ru Sr O O O O O", "substrate_atoms": 80, "positions_from_the_learned_potential_A": [[-3.99, 5.99, 7.43], [-2.0, 3.99, 7.43], [-3.99, 3.99, 8.84], [-2.0, 5.99, 8.84], [-2.0, 3.99, 10.25], [-3.99, 5.99, 10.25], [-2.0, 5.99, 11.66], [-3.99, 3.99, 11.66], [-3.99, 5.99, 13.07], [-2.0, 3.99, 13.07], [-3.99, 3.99, 14.48], [-2.0, 5.99, 14.48], [-2.0, 3.99, 15.9], [-3.99, 5.99, 15.9], [-2.0, 5.99, 17.31], [-3.99, 3.99, 17.31], [-3.99, 5.99, 18.72], [-2.0, 3.99, 18.72], [-3.99, 3.99, 20.13], [-2.0, 5.99, 20.13], [-3.99, 9.98, 7.43], [-2.0, 7.98, 7.43], [-3.99, 7.98, 8.84], [-5.99, 5.99, 8.84], [-2.0, 7.98, 10.25], [-3.99, 9.98, 10.25], [-2.0, 9.98, 11.66], [-3.99, 7.98, 11.66], [-3.99, 9.98, 13.07], [-2.0, 7.98, 13.07], [-3.99, 7.98, 14.48], [-2.0, 9.98, 14.48], [-2.0, 7.98, 15.9], [-3.99, 9.98, 15.9], [-2.0, 9.98, 17.31], [-3.99, 7.98, 17.31], [-3.99, 9.98, 18.72], [-2.0, 7.98, 18.72], [-3.99, 7.98, 20.13], [-2.0, 9.98, 20.13], [0.0, 2.0, 7.43], [-5.99, 7.98, 7.43], [0.0, 0.0, 8.84], [2.0, 2.0, 8.84], [-5.99, 7.98, 10.25], [0.0, 2.0, 10.25], [2.0, 2.0, 11.66], [0.0, 0.0, 11.66], [0.0, 2.0, 13.07], [-5.99, 7.98, 13.07], [0.0, 0.0, 14.48], [2.0, 2.0, 14.48], [-5.99, 7.98, 15.9], [0.0, 2.0, 15.9], [2.0, 2.0, 17.31], [0.0, 0.0, 17.31], [0.0, 2.0, 18.72], [-5.99, 7.98, 18.72], [0.0, 0.0, 20.13], [2.0, 2.0, 20.13], [0.0, 5.99, 7.43], [2.0, 3.99, 7.43], [0.0, 3.99, 8.84], [-2.0, 2.0, 8.84], [2.0, 3.99, 10.25], [-0.0, 5.99, 10.25], [2.0, 5.99, 11.66], [0.0, 3.99, 11.66], [0.0, 5.99, 13.07], [2.0, 3.99, 13.07], [0.0, 3.99, 14.48], [2.0, 5.99, 14.48], [2.0, 3.99, 15.9], [0.0, 5.99, 15.9], [2.0, 5.99, 17.31], [0.0, 3.99, 17.31], [0.0, 5.99, 18.72], [2.0, 3.99, 18.72], [0.0, 3.99, 20.13], [2.0, 5.99, 20.13], [-2.22, 7.97, 32.89], [-4.17, 5.99, 32.88], [-2.52, 10.4, 31.83], [-0.31, 4.09, 32.27], [1.82, 5.96, 32.45], [-4.67, 8.42, 31.67], [-1.33, 9.09, 31.83], [1.51, 4.27, 31.66], [-0.49, 2.25, 31.66], [-2.06, 5.84, 31.56], [3.41, 4.33, 31.74], [1.42, 2.37, 31.94], [-0.1, 7.91, 31.17], [-4.47, 6.26, 30.31], [-2.48, 8.3, 30.34], [-0.82, 2.49, 29.91], [1.24, 4.7, 29.91], [-1.29, 4.98, 29.38], [-3.03, 10.82, 29.2], [-4.86, 8.66, 29.15], [0.48, 7.37, 28.72], [-0.1, 3.89, 28.55], [-5.15, 6.82, 28.63], [-3.01, 8.95, 28.63], [3.27, 4.49, 28.39], [-3.35, 7.15, 28.05], [-1.18, 8.97, 27.96], [1.2, 2.66, 28.22], [0.61, 5.16, 27.35], [-1.34, 3.14, 27.34], [-3.63, 9.44, 26.82], [-5.68, 7.47, 26.83], [-4.15, 11.81, 26.03], [-1.68, 5.49, 25.82], [0.48, 7.37, 25.8], [-5.96, 9.76, 26.02], [-2.86, 10.73, 25.34], [0.23, 5.44, 25.5], [-1.57, 3.59, 25.45], [-3.46, 7.29, 25.6], [2.13, 5.7, 25.15], [0.4, 3.47, 25.14], [-1.75, 9.33, 25.15], [-5.98, 7.87, 24.11], [-4.13, 10.11, 23.99], [-1.92, 3.82, 23.57], [0.09, 5.77, 23.57], [-2.51, 6.46, 23.52], [-0.03, 0.11, 21.95], [-5.91, 9.93, 21.93], [-0.4, 8.25, 23.48], [-1.45, 5.33, 22.57], [-6.03, 7.88, 21.93], [-3.87, 10.04, 21.91], [1.97, 4.09, 23.32], [-4.02, 8.04, 21.91], [-5.82, 5.84, 21.93], [-0.05, 3.88, 21.75], [-1.0, 6.99, 21.32], [-3.04, 4.93, 21.32]], "relaxed_positions_A": [[-3.99, 5.99, 7.43], [-2.0, 3.99, 7.43], [-3.99, 3.99, 8.84], [-2.0, 5.99, 8.84], [-2.0, 3.99, 10.25], [-3.99, 5.99, 10.25], [-2.0, 5.99, 11.66], [-3.99, 3.99, 11.66], [-3.99, 5.99, 13.07], [-2.0, 3.99, 13.07], [-3.99, 3.99, 14.48], [-2.0, 5.99, 14.48], [-2.0, 3.99, 15.89], [-4.0, 6.0, 15.89], [-2.01, 6.0, 17.3], [-4.01, 4.01, 17.29], [-4.01, 6.0, 18.72], [-2.0, 4.01, 18.67], [-3.94, 3.87, 20.16], [-2.11, 6.05, 20.26], [-3.99, 9.98, 7.43], [-2.0, 7.98, 7.43], [-3.99, 7.98, 8.84], [-5.99, 5.99, 8.84], [-2.0, 7.98, 10.25], [-3.99, 9.98, 10.25], [-2.0, 9.98, 11.66], [-3.99, 7.98, 11.66], [-3.99, 9.98, 13.07], [-2.0, 7.98, 13.07], [-3.99, 7.98, 14.48], [-2.0, 9.98, 14.48], [-2.01, 7.99, 15.9], [-3.99, 9.98, 15.91], [-2.0, 9.98, 17.33], [-4.01, 8.0, 17.33], [-3.98, 9.99, 18.86], [-2.01, 7.99, 18.73], [-4.0, 7.99, 20.15], [-1.89, 9.9, 20.25], [0.0, 2.0, 7.43], [-5.99, 7.98, 7.43], [0.0, 0.0, 8.84], [2.0, 2.0, 8.84], [-5.99, 7.98, 10.25], [0.0, 2.0, 10.25], [2.0, 2.0, 11.66], [0.0, 0.0, 11.66], [0.0, 2.0, 13.07], [-5.99, 7.98, 13.07], [0.0, 0.0, 14.48], [2.0, 2.0, 14.48], [-5.98, 7.98, 15.91], [0.01, 1.98, 15.9], [2.02, 1.97, 17.32], [0.02, -0.02, 17.32], [0.04, 1.98, 18.72], [-5.99, 7.98, 18.85], [-0.02, 0.04, 20.16], [1.94, 2.04, 20.25], [0.0, 5.99, 7.43], [2.0, 3.99, 7.43], [0.0, 3.99, 8.84], [-2.0, 2.0, 8.84], [2.0, 3.99, 10.25], [0.0, 5.99, 10.25], [2.0, 5.99, 11.66], [0.0, 3.99, 11.66], [0.0, 5.99, 13.07], [2.0, 3.99, 13.07], [0.0, 3.99, 14.48], [2.0, 5.99, 14.48], [2.01, 3.98, 15.9], [-0.0, 5.99, 15.89], [2.0, 5.98, 17.25], [0.01, 3.98, 17.28], [-0.02, 5.98, 18.66], [2.02, 3.96, 18.73], [-0.02, 4.01, 20.03], [2.01, 5.99, 19.93], [-2.2, 7.94, 33.05], [-4.15, 5.96, 33.05], [-2.5, 10.36, 31.99], [-0.29, 4.06, 32.43], [1.84, 5.92, 32.62], [-4.66, 8.39, 31.83], [-1.31, 9.06, 32.0], [1.53, 4.24, 31.82], [-0.47, 2.22, 31.83], [-2.05, 5.8, 31.72], [3.43, 4.3, 31.9], [1.43, 2.33, 32.1], [-0.08, 7.87, 31.33], [-4.46, 6.23, 30.48], [-2.46, 8.26, 30.5], [-0.8, 2.46, 30.07], [1.26, 4.66, 30.08], [-1.27, 4.95, 29.54], [-3.02, 10.79, 29.36], [-4.84, 8.62, 29.32], [0.5, 7.34, 28.88], [-0.08, 3.86, 28.72], [-5.13, 6.78, 28.79], [-2.99, 8.92, 28.79], [3.28, 4.45, 28.55], [-3.33, 7.11, 28.22], [-1.16, 8.94, 28.12], [1.21, 2.63, 28.39], [0.62, 5.12, 27.51], [-1.32, 3.11, 27.51], [-3.61, 9.41, 26.98], [-5.66, 7.43, 26.99], [-4.17, 11.76, 26.19], [-1.72, 5.47, 26.08], [0.46, 7.36, 25.99], [-5.94, 9.74, 26.2], [-2.85, 10.72, 25.46], [0.19, 5.43, 25.71], [-1.58, 3.57, 25.66], [-3.45, 7.27, 25.76], [2.11, 5.68, 25.35], [0.38, 3.48, 25.31], [-1.79, 9.28, 25.24], [-5.97, 7.88, 24.24], [-4.15, 10.18, 24.08], [-1.91, 3.75, 23.74], [0.08, 5.79, 23.78], [-2.54, 6.37, 23.7], [-0.05, 0.12, 22.09], [-5.93, 9.95, 22.04], [-0.43, 8.26, 23.55], [-1.41, 5.26, 22.78], [-6.06, 7.87, 22.11], [-3.87, 10.07, 22.08], [1.91, 4.11, 23.44], [-4.08, 8.11, 22.03], [-5.83, 5.86, 22.07], [-0.06, 4.16, 21.78], [-1.04, 6.85, 21.47], [-2.92, 4.93, 21.45]], "largest_force_eV_per_A": 0.056}, "notes_on_the_results": {"warnings": ["The joined cell has rearranged, moving an atom of Sr in Sr₂Ru₃O₁₀ by 2.2 Å, and another search could end elsewhere."]}, "run_times": ["structure search with the learned potential PET-MAD and D3 (140 atoms): 487 s on 16 vCPUs (AMD EPYC).", "r²SCAN+rVV10 relaxation of a slab in our DFT code, 7 runs (60 to 140 atoms): 123 to 4,066 s each on 16 vCPUs (AMD EPYC, Intel Xeon).", "r²SCAN+rVV10 single point of a slab in our DFT code, 2 runs (140 atoms): 1,054 to 1,755 s each on 60 vCPUs (Intel Xeon).", "r²SCAN+rVV10 single point of a slab in our DFT code, 3 runs (60 to 80 atoms): 63 to 333 s each on 16 vCPUs (AMD EPYC).", "r²SCAN+rVV10 relaxation of a slab in our DFT code (140 atoms): 10,821 s on 16 vCPUs (AMD EPYC)."]}